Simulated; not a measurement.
{"formula": "Gd3Os4Ge13", "space_group": "Pm-3n", "property": "Mössbauer parameters", "of": {"nucleus": "189Os"}, "method": {"name": "r²SCAN", "program": "dft", "known_error": "These runs use the DFT code's usual PAW data, as the ground state did."}, "notes": ["The parameters are for atoms at rest. Velocities are for the γ ray of 36.2 keV. The coupling is eQVzz, for the ground level's tabulated quadrupole moment Q of +860 mb (Stone, IAEA, INDC(NDS)-0833, 2021).", "The hyperfine field rests on the calculated magnetic order, leaves out its orbital and dipolar parts, which can be as large, and isn't given as a value. It has hardly been tested at this nucleus, and may be several times off.", "The isomer shift is against a source of ¹⁸⁹Ir, from the density at the nucleus by a straight line that is fitted to the measured shifts of 5 sites. So few sites, none of them in an alloy, make the known error itself unsure, and three of them are complex ions, which we calculated in salts of our own choice. We haven't compared this nucleus's calculated couplings with measured ones.", "Spin–orbit coupling is left out, which can move the gradients at and beside Gd and Os. In our tests it moved some heavy elements' by next to nothing, and Bi's in Bi₂Se₃ by over half.", "The gradients are those of the magnetic state, whose order, uneven filling of the orbitals or slight distortion can give a site a gradient or an asymmetry that the structure's symmetry forbids.", "The remaining notes are on the crystal's structure and ground state.", "r²SCAN can choose the wrong magnetic order in a metal."], "caution": "The crystal's structure or ground state is in some doubt; see the notes after the results.", "values": {"sites": {"Os": {"isomer_shift_mm_per_s": 0.32, "quadrupole_coupling_mm_per_s": 3.33, "Vzz_1e21_V_per_m2": 4.68, "asymmetry": 0.01, "Vzz_axis": "along ⟨111⟩", "contact_hyperfine_field_T": null}}}, "structure": {"cell": {"a": 9.054}, "sites": [["Gd", "6c", 0.25, 0, 0.5], ["Os", "8e", 0.25, 0.25, 0.25], ["Ge", "2a", 0, 0, 0], ["Ge", "24k", 0, 0.1442, 0.294]], "relaxed_in": "r²SCAN", "starting_structure": "a calculated one from the Materials Project"}, "ground_state": {"method": "r²SCAN", "program": "dft", "energy_above_hull_meV_per_atom": 44, "magnetic_order": "antiferromagnetic", "kind_of_order_is_decided_in_this_method": false}, "notes_on_the_results": {"notes": ["At Os the calculation gives a contact hyperfine field of size 2.6 to 7.7 T.", "By Löwdin's projections in the DFT code, Os's d orbitals hold 7.22 electrons, and dxy + dx²−y² − (dxz + dyz)/2 − dz² is +0.16, with z along the axis of Vzz. These counts move charge from anions to cations, so they compare only between sites with like neighbours, and to about 0.03 electron. A positive imbalance makes Vzz more positive, but uneven p orbitals, which aren't counted, often outweigh it.", "The remaining notes are on the crystal's structure and ground state.", "The magnetic order is undecided, since the lowest states are too close to rank with confidence."]}, "run_times": {"this_property": ["r²SCAN single point with electric field gradients (40 atoms, 128 k-points, spin-polarised): 2.1 min on 16 vCPUs (Intel Xeon).", "r²SCAN single point with electric field gradients on a coarser k-mesh as a check (40 atoms, 5×5×5 k-mesh, spin-polarised): 5.8 min on 16 vCPUs (Intel Xeon).", "r²SCAN single point (40 atoms, 128 k-points, spin-polarised): 12 min on 16 vCPUs (Intel Xeon).", "Together these used 5.3 vCPU-hours."]}}